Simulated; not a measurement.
{"step": "CHCHC* → CCHC* + H*", "face": "Co(0001)", "about": "Part of a network of reactions for the thermal atomic layer deposition of Co on itself. The slab was cut from the crystal at rev-vdW-DF2's lattice (a = 2.478, c = 4.003 Å), and is 6.0 Å thick, with its lowest 50% of atoms held. It's a magnet in rev-vdW-DF2, with up to 1.7 μB on an atom, and the learned potentials that proposed its structures take no spin. In rev-vdW-DF2's tests of this slab with Cl, CO and an adatom, a finer k-mesh than the energies' moved an energy of adsorption by up to 0.02 eV (1.2%), a wider cell (where the site was the same) by 0.01 eV (0.7%), and more held layers by 0.02 eV (0.9%), where the percentages are of those energies' mean size. r²SCAN+rVV10 makes the clean slab a stronger magnet than rev-vdW-DF2 does (1.80 μB an atom against 1.67), and can stand apart on it: counted from CH₄ and H₂, it puts a C atom 0.67 eV higher, against at most 0.13 on the pure metals without spin.", "method": "Plane-wave PAW DFT in our DFT code. rev-vdW-DF2 made the structures and vibrations, from starts that learned potentials proposed, and r²SCAN+rVV10, optB88-vdW and RPBE are single points on those structures. optB88-vdW is close kin to rev-vdW-DF2, so their agreement shows little, and RPBE has no dispersion, so it binds large fragments too weakly. A star marks what is adsorbed. Each fragment is alone in its cell on a clean face, where a film that grows is crowded and rough. Energies are electronic, with no zero-point energy unless they say so. The slab is Co64, with its lowest 32 atoms held, in a cell of 0.85 nm² by 22.5 Å, with a dipole correction. Its k-mesh is 2×2 shifted for structures and 3×3 shifted for energies, which are extrapolated from a Gaussian smearing of 0.2 eV. Each energy had a search for lower electronic states. rev-vdW-DF2's also tested for a magnet, and the other methods have spin only where it found one. Wavenumbers are with the slab held still, so by the reduced mass the stretch of a bond to one of its atoms is too low, by up to about half where that atom is much the lighter. Reactants and products are each at their lowest found, and apart, from runs that aren't among those timed here. Atoms count as bonded within 1.22 times the sum of their covalent radii plus 0.1 Å, and hollows of different stacking aren't told apart.", "search": "The learned potential PET-MAD began 18 scans and 40 guesses with the bonds half made, and refined the lowest, which it also tried at 24 other places. Another learned potential climbed from 32 copies of the lowest tops. DFT tried 2 of the lowest paths, and a lower one may exist. Moves between sites and conformers are taken to be faster than the step. One calculator jumped between all these structures, which is the likely cause of any warning on its trajectory's energy.", "known_errors": ["Against 15 barriers of small molecules on Ru, Rh, Ir and NiAl, derived from measurements (three are those of functionals that match molecular beams, one of them RPBE), the mean absolute error was 0.41 eV (46% of the mean size) in rev-vdW-DF2, 0.50 (55%) in r²SCAN+rVV10, 0.35 (39%) in optB88-vdW and 0.16 (18%) in RPBE. On average rev-vdW-DF2 put the 7 from the gas 0.56 eV (77%) too low, the 5 splittings on the surface 0.29 eV (31%) too low and the 3 recombinations 0.28 eV (22%) too high. In rev-vdW-DF2, 29 differences between them of over 0.2 eV (0.87 on average) were 58% off, and 86% had the right sign. So rev-vdW-DF2 missed our pass mark (0.2 eV and 25%, with differences under 50% off and 85% right in sign). RPBE met it. Trends between faces are barely tested. No measured case had a halogen, a precursor or a large ligand, or was on Mo or a silicide.", "A random 162 steps were searched again on PET-MAD alone, about three times as hard and from another seed. In rev-vdW-DF2 its top was over 0.1 eV lower (about 14% of a typical barrier) in 24, and that much higher in 11. Only 10 of the lower ones were converged saddles that lead to the products, and those were at most 0.5 eV lower.", "As a test of the program alone, VASP made r²SCAN+rVV10 single points on the same structures for 1099 steps of smaller fragments without spin. Its barriers differed from our DFT code's by a mean 0.004 eV (0.6% of their mean size), and by at most 0.03."], "outcome": "The top is a saddle that was converged on DFT's forces, with a negative curvature along its mode. DFT relaxations from its two sides gave the structures before and after it. Those could stop at 0.05 eV/Å, so either may be a shelf and no true minimum.", "top_above_the_reactants_eV": {"rev-vdW-DF2": 0.62, "r²SCAN+rVV10": 0.86, "optB88-vdW": 0.68, "RPBE": 0.73, "range": "0.24 eV, 33% of their mean size (0.24 eV without RPBE)"}, "reaction_energy_eV": {"rev-vdW-DF2": 0.1, "r²SCAN+rVV10": 0.21, "optB88-vdW": 0.15, "RPBE": 0.17, "range": "0.11 eV, 70% of their mean size (0.11 eV without RPBE)", "signs": "agree"}, "rates": {"about": "By transition-state theory, at kT/h over the highest in free energy of the top and the two sides, with no tunnelling, diffusion or count of equivalent paths. Where two fragments meet, a constant is per site, and is to be multiplied by both coverages. The adsorbate's atoms vibrate harmonically on a rigid slab, with imaginary modes and those under 50 cm⁻¹ raised to that, which understates the entropy of what is loosely bound.", "°C": [200, 300, 400], "forward": {"rev-vdW-DF2_zero_point_change_to_the_top_eV": -0.13, "rev-vdW-DF2_prefactor_over_the_top_at_300_°C_per_s": "8.7e+12", "log10_rate_constant_per_s": {"rev-vdW-DF2": [7.7, 8.6, 9.3], "r²SCAN+rVV10": [5.1, 6.5, 7.5], "optB88-vdW": [7.0, 8.1, 8.9], "RPBE": [6.5, 7.7, 8.6], "range": [2.6, 2.1, 1.8], "range_without_RPBE": [2.6, 2.1, 1.8]}}, "backward": {"rev-vdW-DF2_zero_point_change_to_the_top_eV": -0.03, "rev-vdW-DF2_prefactor_over_the_top_at_300_°C_per_s": "1.4e+13", "log10_rate_constant_per_s": {"rev-vdW-DF2": [7.8, 8.8, 9.5], "r²SCAN+rVV10": [6.4, 7.7, 8.5], "optB88-vdW": [7.7, 8.7, 9.5], "RPBE": [7.5, 8.5, 9.3], "range": [1.4, 1.1, 1.0], "range_without_RPBE": [1.4, 1.1, 1.0]}}}, "in_rev-vdW-DF2": {"apart": {"CHCHC*": "C to 3 Co (×2); C to 1 Co", "CCHC*": "C to 3 Co (×2); C to 1 Co", "H*": "H to 3 Co"}, "along_the_path": {"before": {"eV_against_the_top_on_the_structures_mesh": -0.63, "parting_C4–H5_Å": 1.11, "bonded": "C to 3 Co (×2); C to 1 Co"}, "top": {"eV_against_the_top_on_the_structures_mesh": 0.0, "parting_C4–H5_Å": 1.72, "bonded": "C to 3 Co (×2); C to 1 Co; H to 1 Co"}, "after": {"eV_against_the_top_on_the_structures_mesh": -0.55, "parting_C4–H5_Å": 2.97, "bonded": "C to 3 Co (×2); C to 1 Co; H to 3 Co"}}, "at_the_top": {"bonds_to_the_slab_Å": {"C1–Co(s)": [1.87, 1.89, 1.93], "C2–Co(s)": [2.05], "C4–Co(s)": [1.85, 1.88, 1.94], "H5–Co(s)": [1.52]}, "own_bonds_Å": {"C1–C2": 1.44, "C2–H3": 1.1, "C2–C4": 1.44}, "bader_charge_e": -1.0, "bader_charges_e": {"C1": -0.5, "C2": -0.06, "H3": 0.07, "C4": -0.45, "H5": -0.07}, "work_function_eV": {"clean": 5.21, "with_it": 4.93}, "d_band_centre_of_the_bonded_atoms_when_clean_eV": -1.39, "moment_of_the_cell_μB": {"clean": 106.89, "with_it": 103.27}, "largest_move_of_a_slab_atom_Å": 0.16, "wavenumbers_cm-1": "740i 278 306 341 404 446 495 527 624 806 1078 1173 1201 1829 3019", "structure_Å": "C1 0.00 0.00 1.23; C2 0.21 1.23 1.94; H3 -0.42 1.59 2.76; C4 1.15 2.05 1.22; H5 1.02 3.70 1.65; Co(s) -1.32 -0.79 0.13; Co(s) 1.21 -0.80 0.05; Co(s) -0.15 1.42 -0.07; Co(s) 2.45 1.36 0.04; Co(s) 1.17 3.55 0.15"}}, "run_times": ["a search for a fragment's poses with the learned potential PET-MAD (69 atoms): 220 s on 16 vCPUs (AMD EPYC).", "a search for a step's saddles with the learned potential PET-MAD (69 atoms): 297 s on 16 vCPUs (AMD EPYC).", "rev-vdW-DF2 search for a saddle and its ends in our DFT code, with the learned potential PET-MAD choosing the steps (69 atoms): 826 s on 16 vCPUs (AMD EPYC).", "rev-vdW-DF2 relaxation of a slab in our DFT code (64 atoms): 82 s on 16 vCPUs (Intel Xeon).", "rev-vdW-DF2 single point on a slab in our DFT code, with a search for lower electronic states, 3 runs (64 to 69 atoms): 138 to 294 s each on 16 vCPUs (AMD EPYC, Intel Xeon).", "r²SCAN+rVV10 single point on a slab in our DFT code, with a search for lower electronic states, 2 runs (64 to 69 atoms): 241 to 1,067 s each on 16 vCPUs (AMD EPYC, Intel Xeon).", "optB88-vdW single point on a slab in our DFT code, with a search for lower electronic states, 2 runs (64 to 69 atoms): 277 to 534 s each on 16 vCPUs (Intel Xeon).", "RPBE single point on a slab in our DFT code, with a search for lower electronic states, 2 runs (64 to 69 atoms): 124 to 240 s each on 16 vCPUs (AMD EPYC, Intel Xeon).", "searches for saddles and their ends with a learned potential, and not DFT (69 atoms): 9 s on one shared H100.", "rev-vdW-DF2 force constants of an adsorbate by finite differences in our DFT code (69 atoms): 1,828 s on 16 vCPUs (Intel Xeon)."]}